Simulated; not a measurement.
{"formula": "Yb4OCl6", "space_group": "P6_3mc", "property": "infrared spectrum", "method": {"name": "r²SCAN, from the harmonic vibrations at Γ and the Born charges", "program": "dft", "known_error": "In our tests of r²SCAN on 200 measured infrared and Raman lines of 41 crystals, half of the frequencies were within 1.6% and nine in ten within 7%, soft ones worst, but no intensity was compared with a measurement."}, "notes": ["By symmetry, the optical modes are 11E2, seen in Raman spectra alone; 7A1 + 10E1, seen in both Raman and infrared spectra; and 3A2 + 8B1 + 3B2, seen in neither.", "Only a few kinds of bond are examined in naming a mode's motion, so it may also stretch others.", "The lines are at their harmonic, transverse frequencies. Stability away from Γ wasn't calculated. Intensities are areas, averaged over directions and for a mole of the formula as it's written. A relative one has the largest as 100, and is null where symmetry forbids the line. Brackets give the direction of the field that is absorbed. Only the main shares of the kinetic energy are given.", "The remaining notes are on the crystal's structure and ground state.", "r²SCAN binds trivalent Yb too weakly, by about 0.6 eV for each Yb atom beyond its usual error, and divalent YbCl₂ by 0.4, in our tests against measurement.", "r²SCAN puts ytterbium's filled 4f states too high, so the real gap may be much wider than r²SCAN's.", "With spin–orbit coupling a gap in r²SCAN is usually too narrow, so it needn't be nearer the real one than the gap without."], "caution": "Some of these results are doubtful; see the notes after them.", "structure": {"cell": {"a": 9.051, "c": 6.819}, "sites": [["Yb", "2b", "1/3", "2/3", 0], ["Yb", "6c", 0.1976, 0.8024, 0.4334], ["O", "2b", "1/3", "2/3", 0.3256], ["Cl", "6c", 0.1384, 0.8616, 0.0464], ["Cl", "6c", 0.4643, 0.5357, 0.7213]], "relaxed_in": "r²SCAN", "starting_structure": "a calculated one from the Materials Project"}, "values": {"infrared_active_lines": 17, "strongest_line_cm-1": 403, "its_intensity_km_per_mol": 543, "total_intensity_km_per_mol": 2043, "highest_polar_longitudinal_frequency_cm-1": 432, "lines": [{"frequency_cm-1": 36, "symmetry": "E2", "relative_intensity": null, "raman_active": true, "kinetic_energy": "Yb 91%"}, {"frequency_cm-1": 49, "symmetry": "A2", "relative_intensity": null, "raman_active": false, "kinetic_energy": "Yb 95%", "motion": "turns Yb₄O groups"}, {"frequency_cm-1": 51, "symmetry": "E1 (⊥ c)", "relative_intensity": 1, "raman_active": true, "kinetic_energy": "Yb 91%", "motion": "turns Yb₄O groups"}, {"frequency_cm-1": 55, "symmetry": "B2", "relative_intensity": null, "raman_active": false, "kinetic_energy": "Yb 96%", "motion": "turns Yb₄O groups"}, {"frequency_cm-1": 58, "symmetry": "E2", "relative_intensity": null, "raman_active": true, "kinetic_energy": "Yb 89%", "motion": "shifts Yb₄O groups"}, {"frequency_cm-1": 58, "symmetry": "B1", "relative_intensity": null, "raman_active": false, "kinetic_energy": "Yb 91%", "motion": "shifts Yb₄O groups"}, {"frequency_cm-1": 64, "symmetry": "E2", "relative_intensity": null, "raman_active": true, "kinetic_energy": "Yb 90%"}, {"frequency_cm-1": 73, "symmetry": "E1 (⊥ c)", "relative_intensity": 0, "raman_active": true, "kinetic_energy": "Yb 94%", "motion": "bends Yb₄O groups"}, {"frequency_cm-1": 87, "symmetry": "E1 (⊥ c)", "relative_intensity": 14, "raman_active": true, "kinetic_energy": "Yb 87%", "motion": "bends Yb₄O groups"}, {"frequency_cm-1": 93, "symmetry": "E2", "relative_intensity": null, "raman_active": true, "kinetic_energy": "Yb 85%", "motion": "bends Yb₄O groups"}, {"frequency_cm-1": 99, "symmetry": "E1 (⊥ c)", "relative_intensity": 23, "raman_active": true, "kinetic_energy": "Cl 76%, Yb 24%"}, {"frequency_cm-1": 101, "symmetry": "A1 (∥ c)", "relative_intensity": 4, "raman_active": true, "kinetic_energy": "Yb 92%", "motion": "bends Yb₄O groups"}, {"frequency_cm-1": 103, "symmetry": "E2", "relative_intensity": null, "raman_active": true, "kinetic_energy": "Cl 95%"}, {"frequency_cm-1": 103, "symmetry": "B1", "relative_intensity": null, "raman_active": false, "kinetic_energy": "Yb 91%", "motion": "bends Yb₄O groups"}, {"frequency_cm-1": 105, "symmetry": "B2", "relative_intensity": null, "raman_active": false, "kinetic_energy": "Cl 98%", "motion": "stretches Yb–Cl"}, {"frequency_cm-1": 120, "symmetry": "B1", "relative_intensity": null, "raman_active": false, "kinetic_energy": "Cl 88%"}, {"frequency_cm-1": 121, "symmetry": "A1 (∥ c)", "relative_intensity": 32, "raman_active": true, "kinetic_energy": "Cl 81%, Yb 19%"}, {"frequency_cm-1": 137, "symmetry": "A2", "relative_intensity": null, "raman_active": false, "kinetic_energy": "Cl 100%", "motion": "stretches Yb–Cl"}, {"frequency_cm-1": 138, "symmetry": "A1 (∥ c)", "relative_intensity": 12, "raman_active": true, "kinetic_energy": "Yb 85%, Cl 15%", "motion": "stretches Yb–O symmetrically"}, {"frequency_cm-1": 141, "symmetry": "B1", "relative_intensity": null, "raman_active": false, "kinetic_energy": "Yb 88%", "motion": "stretches Yb–O symmetrically"}, {"frequency_cm-1": 142, "symmetry": "E2", "relative_intensity": null, "raman_active": true, "kinetic_energy": "Cl 84%, Yb 16%", "motion": "stretches Yb–Cl"}, {"frequency_cm-1": 143, "symmetry": "E1 (⊥ c)", "relative_intensity": 85, "raman_active": true, "kinetic_energy": "Cl 87%", "motion": "stretches Yb–Cl"}, {"frequency_cm-1": 150, "symmetry": "E2", "relative_intensity": null, "raman_active": true, "kinetic_energy": "Cl 95%", "motion": "stretches Yb–Cl"}, {"frequency_cm-1": 157, "symmetry": "E1 (⊥ c)", "relative_intensity": 2, "raman_active": true, "kinetic_energy": "Cl 90%", "motion": "stretches Yb–Cl"}, {"frequency_cm-1": 161, "symmetry": "A1 (∥ c)", "relative_intensity": 12, "raman_active": true, "kinetic_energy": "Cl 90%", "motion": "stretches Yb–Cl"}, {"frequency_cm-1": 164, "symmetry": "E2", "relative_intensity": null, "raman_active": true, "kinetic_energy": "Cl 90%", "motion": "stretches Yb–Cl"}, {"frequency_cm-1": 171, "symmetry": "A1 (∥ c)", "relative_intensity": 17, "raman_active": true, "kinetic_energy": "Cl 84%, Yb 16%", "motion": "stretches Yb–Cl"}, {"frequency_cm-1": 172, "symmetry": "E1 (⊥ c)", "relative_intensity": 4, "raman_active": true, "kinetic_energy": "Cl 97%", "motion": "stretches Yb–Cl"}, {"frequency_cm-1": 172, "symmetry": "B1", "relative_intensity": null, "raman_active": false, "kinetic_energy": "Cl 94%", "motion": "stretches Yb–Cl"}, {"frequency_cm-1": 198, "symmetry": "E1 (⊥ c)", "relative_intensity": 4, "raman_active": true, "kinetic_energy": "Cl 99%", "motion": "stretches Yb–Cl"}, {"frequency_cm-1": 202, "symmetry": "E2", "relative_intensity": null, "raman_active": true, "kinetic_energy": "Cl 96%", "motion": "stretches Yb–Cl"}, {"frequency_cm-1": 204, "symmetry": "B1", "relative_intensity": null, "raman_active": false, "kinetic_energy": "Cl 98%", "motion": "stretches Yb–Cl"}, {"frequency_cm-1": 205, "symmetry": "A1 (∥ c)", "relative_intensity": 0, "raman_active": true, "kinetic_energy": "Cl 98%", "motion": "stretches Yb–Cl"}, {"frequency_cm-1": 206, "symmetry": "A2", "relative_intensity": null, "raman_active": false, "kinetic_energy": "Cl 96%", "motion": "stretches Yb–Cl"}, {"frequency_cm-1": 214, "symmetry": "E2", "relative_intensity": null, "raman_active": true, "kinetic_energy": "Cl 96%", "motion": "stretches Yb–Cl"}, {"frequency_cm-1": 223, "symmetry": "B1", "relative_intensity": null, "raman_active": false, "kinetic_energy": "Cl 92%", "motion": "stretches Yb–Cl"}, {"frequency_cm-1": 224, "symmetry": "B2", "relative_intensity": null, "raman_active": false, "kinetic_energy": "Cl 98%", "motion": "stretches Yb–Cl"}, {"frequency_cm-1": 230, "symmetry": "E1 (⊥ c)", "relative_intensity": 6, "raman_active": true, "kinetic_energy": "Cl 98%", "motion": "stretches Yb–Cl"}, {"frequency_cm-1": 403, "symmetry": "E1 (⊥ c)", "relative_intensity": 100, "raman_active": true, "kinetic_energy": "O 95%", "motion": "stretches Yb–O antisymmetrically"}, {"frequency_cm-1": 404, "symmetry": "E2", "relative_intensity": null, "raman_active": true, "kinetic_energy": "O 96%", "motion": "stretches Yb–O antisymmetrically"}, {"frequency_cm-1": 411, "symmetry": "A1 (∥ c)", "relative_intensity": 59, "raman_active": true, "kinetic_energy": "O 96%", "motion": "stretches Yb–O antisymmetrically"}, {"frequency_cm-1": 412, "symmetry": "B1", "relative_intensity": null, "raman_active": false, "kinetic_energy": "O 96%", "motion": "stretches Yb–O antisymmetrically"}]}, "ground_state": {"method": "r²SCAN", "program": "dft", "energy_above_hull_meV_per_atom": 0, "magnetic_order": "none"}, "notes_on_the_results": {"notes": ["The second strongest line, at 143 cm⁻¹, is 85% as strong as the strongest, so a small error could make them change places.", "The Born charges, as means over directions and each element's atoms, are 2.39 for Yb, −2.21 for O and −1.22 for Cl. A line's dipole needn't follow from the mean Born charges, since their principal values run from −1.48 to −0.92 for Cl.", "Spin–orbit coupling more than halves the gap in r²SCAN, so these values, which leave it out, may be far off.", "The remaining notes are on the crystal's structure and ground state.", "The ground state's band edges weren't searched for again with spin–orbit coupling, so its gap with that may be too wide."]}, "run_times": {"this_property": ["r²SCAN DFPT Γ-point phonons, permittivity and Born charges with their ground state (22 atoms, 80 k-points, 96-point k-mesh for the field's response in a reduced basis): 54 min on 16 vCPUs (AMD EPYC)."]}}